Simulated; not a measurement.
{"formula": "LaNiSn", "space_group": "C2/m", "property": "Bader charges", "method": {"name": "r²SCAN, with Bader's analysis of the density", "program": "our DFT code", "known_error": "In our tests on over 100 crystals, our DFT code's and VASP's mean charges of an element differed by 0.01 e in the median, and by about 0.3 e at most, in perchlorates, where our DFT code's match a calculation with all the electrons."}, "notes": ["A Bader charge is not an oxidation state: in a salt it's usually smaller, and in an alloy it also counts how the atoms share the space.", "Our own script averages the atoms' charges, and gives any maximum of the density on a bond between two like atoms of a non-metal or metalloid to those atoms.", "Electrons between the atoms, as in an electride, count as an atom's unless the density has a maximum there.", "The values leave out spin–orbit coupling."], "caution": "The crystal's structure or ground state is in some doubt; see the notes after the results.", "values": {"mean_charges_e": {"La": 1.36, "Ni": -0.7, "Sn": -0.66}, "mean_basin_volumes_Å3": {"La": 23.8, "Ni": 17.3, "Sn": 29.1}}, "structure": {"cell": {"a": 11.869, "b": 4.363, "c": 5.433, "beta": 94.25}, "sites": [["La", "4i", 0.1183, 0, 0.3122], ["Ni", "4i", 0.2159, 0, 0.8771], ["Sn", "4i", 0.3959, 0, 0.1901]], "relaxed_in": "r²SCAN", "starting_structure": "a calculated one from the Alexandria database"}, "ground_state": {"method": "r²SCAN", "program": "our DFT code", "energy_above_hull_meV_per_atom": 14, "magnetic_order": "none"}, "notes_on_the_results": {"notes": ["The remaining notes are on the crystal's structure and ground state.", "Another structure of this formula, one from the Materials Project in space group Pnma, lies 12 meV per atom below the crystal."]}, "run_times": {"this_property": ["Our DFT code, r²SCAN single point with Bader charges (6 atoms, 720 k-points): 64 s on 4 vCPUs (Intel Xeon)."]}}